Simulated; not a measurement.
{"formula": "CdCoP2O7", "space_group": "P1", "property": "Bader charges", "method": {"name": "r²SCAN+U (U = 2.3 eV on Co), with Bader's analysis of the density", "program": "our DFT code", "known_error": "In our tests on over 100 crystals, our DFT code's and VASP's mean charges of an element differed by 0.01 e in the median, and by about 0.3 e at most, in perchlorates, where our DFT code's match a calculation with all the electrons."}, "notes": ["Sites are numbered by element in the order of the structure's list, and are given only where an element's atoms differ by 0.05 e or more.", "A Bader charge is not an oxidation state: in a salt it's usually smaller, and in an alloy it also counts how the atoms share the space.", "Our own script averages the atoms' charges, and gives any maximum of the density on a bond between two like atoms of a non-metal or metalloid to those atoms.", "The remaining notes are on the crystal's structure and ground state.", "In our tests on oxides, the gap in r²SCAN with a U missed measured ones by 0.5 eV on average, and was about as often too wide as too narrow.", "r²SCAN+U can choose the wrong magnetic order, or give one to a crystal that really has none.", "With a U, an order of the d orbitals can distort a crystal far more than it really does."], "structure": {"cell": {"a": 4.541, "b": 5.408, "c": 5.429, "alpha": 104.21, "beta": 96.91, "gamma": 97.08}, "sites": [["Cd", "1a", 0, 0, 0], ["Co", "1a", 0.994, 0.6149, 0.3856], ["P", "1a", 0.4075, 0.5109, 0.9202], ["P", "1a", 0.5837, 0.0827, 0.4943], ["O", "1a", 0.2095, 0.4094, 0.0946], ["O", "1a", 0.2422, 0.6493, 0.7494], ["O", "1a", 0.288, 0.9333, 0.3361], ["O", "1a", 0.4941, 0.249, 0.754], ["O", "1a", 0.7045, 0.6681, 0.0683], ["O", "1a", 0.7504, 0.2552, 0.3574], ["O", "1a", 0.7809, 0.9077, 0.5947]], "relaxed_in": "r²SCAN+U (U = 2.3 eV on Co)", "starting_structure": "a calculated one from the Open Quantum Materials Database"}, "values": {"mean_charges_e": {"Cd": 1.44, "Co": 1.52, "P": 3.89, "O": -1.53}, "charges_of_unlike_sites_e": {"O1": -1.5, "O2": -1.53, "O3": -1.52, "O4": -1.63, "O5": -1.52, "O6": -1.53, "O7": -1.5}, "mean_basin_volumes_Å3": {"Cd": 14.4, "Co": 9.7, "P": 2.8, "O": 13.9}}, "ground_state": {"method": "r²SCAN+U", "program": "our DFT code", "energy_above_hull_meV_per_atom": 1, "magnetic_order": "antiferromagnetic"}, "notes_on_the_results": {"notes": ["The remaining notes are on the crystal's structure and ground state.", "The crystal's structure is within 0.1 Å of space group C2.", "The crystal's relaxation began in space group C2 with 11 atoms in the primitive cell, and didn't keep that symmetry."]}, "run_times": {"this_property": ["Our DFT code, r²SCAN+U single point with Bader charges (22 atoms, 168 k-points, spin-polarised): 97 s on 16 vCPUs (Intel Xeon)."]}}